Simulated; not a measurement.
{"formula": "KMgNiAtO6", "space_group": "P312", "property": "magnetic ground state among collinear orders", "method": {"name": "r²SCAN+U (U = 2.4 eV on Ni)", "program": "dft", "known_error": "On oxides and halides with a U in our tests, it told rightly whether a magnet has a net moment or is an antiferromagnet in 158 of 184, missed measured ordered moments by 0.3 μB on average, and gave an order to 10 of 11 that really have none."}, "notes": ["The moments are spins alone, and a site's is that within a sphere whose radius is about 0.4 of its atom's shortest bond.", "The values with spin–orbit coupling rest on a further run, with no atom moved and the spins started along c. All the others leave it out.", "Nearly all the compounds of At from which the hull is built are copies of like elements' compounds, so a missing competing phase is likelier than usual.", "Spin–orbit coupling, left out unless a result names it, is strong in At. In our r²SCAN tests it raised four astatides' formation energies by 0.2 eV per At atom, lowered KAtF₄'s by as much, and narrowed the astatides' gaps by up to 0.9 eV.", "In our tests on oxides of divalent Mn or Ni, the gap in r²SCAN with a U was mostly too narrow, by up to 1.8 eV.", "The nearest spins form triangles, whose three spins can't all be opposed. So a non-collinear order, which this search leaves out, may be lower."], "caution": "Some of these results are doubtful; see the notes after them.", "structure": {"cell": {"a": 5.311, "c": 6.522}, "sites": [["K", "1a", 0, 0, 0], ["Mg", "1b", 0, 0, 0.5], ["Ni", "1d", "1/3", "2/3", 0.5], ["At", "1f", "2/3", "1/3", 0.5], ["O", "6l", 0.3454, 0.0119, 0.6622]], "relaxed_in": "r²SCAN+U (U = 2.4 eV on Ni)", "starting_structure": "a guess, made by putting other elements into another crystal's structure, with its cell estimated from like compounds, by learned potentials and a fit to DFT's volumes"}, "values": {"magnetic_order": "antiferromagnetic", "kind_of_order_is_decided_in_this_method": true, "net_moment_μB_per_formula_unit": 0.0, "site_moments_μB": {"Ni": [1.7, -1.7], "O": [0.04, -0.04]}, "with_spin_orbit": {"sizes_of_spin_moments_μB": {"Ni": 1.7}}, "without_it_on_the_same_k_points": {"sizes_of_spin_moments_μB": {"Ni": 1.7}}, "list_of_orders": [{"order": "the ground state's order (spins opposed in 2/3 of the Ni–Ni pairs at 5.31 Å and all at 6.52 Å)", "energy_meV_per_magnetic_atom": -0.8}, {"order": "spins opposed in 2/3 of the Ni–Ni pairs at 5.31 Å and none at 6.52 Å", "energy_meV_per_magnetic_atom": -0.7}, {"order": "spins opposed in none of the Ni–Ni pairs at 5.31 Å and all at 6.52 Å", "energy_meV_per_magnetic_atom": 0.0}, {"order": "parallel spins", "energy_meV_per_magnetic_atom": 0}]}, "ground_state": {"method": "r²SCAN+U", "program": "dft", "energy_above_hull_meV_per_atom": 84}, "notes_on_the_results": {"notes": ["By their coarse meshes of k-points, the list's energies can be several meV off.", "The lowest orders that were compared lie within 1 meV per magnetic atom of each other, so in this method the crystal would order only below about 10 K, if at all, unless other pairs of spins couple more strongly.", "Spins are opposed in 2/3 of the Ni–Ni pairs at 5.31 Å and in all at 6.52 Å. The spins form alternating (101) layers, 3.8 Å apart.", "This is the lowest state found from five collinear starts. The list's distances and energies, per Ni, are from rougher runs with fewer k-points, on the structure relaxed from parallel spins. With the full k-points, and relaxed only where that promised a gain, this state lies 0.7 meV per Ni below parallel spins. Relaxing this order promised next to no gain, so its structure is the one to which the parallel start relaxed. The list leaves out the state without moments, which lies at +2371."]}}